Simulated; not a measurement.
{"formula": "Li2ZrBr6", "space_group": "P-31m", "property": "effective masses", "method": {"name": "r²SCAN+rVV10 without spin–orbit coupling or phonons, as the bare bands' conductivity masses, averaged over each edge's carriers at 300 K", "program": "The DFT code and BoltzTraP2 26.3.1"}, "notes": ["A carrier's mass is the harmonic mean over directions.", "The distance to the next band is the least at one k-point, among the states within 0.1 eV of the edge.", "The remaining notes are on the crystal's structure and ground state.", "The gap of a halide in r²SCAN+rVV10 is typically 25 to 35% too narrow, by our tests."], "caution": "Some of these results are doubtful; see the notes after them.", "values": {"electron_mass_mₑ": 3.7, "electron_masses_by_direction_mₑ": {"in the ab plane": 2.8, "along c": 10}, "electron_density_of_states_mass_mₑ": 10, "effective_density_of_conduction_states_at_300_K_per_cm3": 8.4e+20, "conduction_bottom_at": "L", "distance_to_the_next_conduction_band_eV": 0.03, "hole_mass_mₑ": 1.3, "hole_masses_by_direction_mₑ": {"in the ab plane": 3.8, "along c": 0.56}, "hole_density_of_states_mass_mₑ": 2.5, "effective_density_of_valence_states_at_300_K_per_cm3": 1e+20, "valence_top_at": "Γ", "distance_to_the_next_valence_band_eV": 0.02}, "structure": {"cell": {"a": 6.65, "c": 6.247}, "sites": [["Li", "2c", "1/3", "2/3", 0], ["Zr", "1a", 0, 0, 0], ["Br", "6k", 0.3241, 0, 0.2428]], "relaxed_in": "r²SCAN+rVV10", "starting_structure": "a calculated one, made by putting other elements into a structure from the Materials Project or the Crystallography Open Database and relaxing it with the learned potential PET-OMat"}, "ground_state": {"method": "r²SCAN+rVV10", "program": "dft", "energy_above_hull_meV_per_atom": 0, "magnetic_order": "none"}, "notes_on_the_results": {"on_the_method": {"known_error": "We have no test on bands as narrow as its electrons', whose masses depend strongly on the functional, and whose real carriers often hop as small polarons, while in our tests the holes' masses of nine semiconductors were 13% off HSE06's."}}, "run_times": {"this_property": ["r²SCAN+rVV10 single point with band energies, 3 runs (9 atoms, 4×4×4 k-mesh): from 7 s (bands at 1 k-point) to 12 s (bands at 44 k-points) on 4 vCPUs (Intel Xeon), summing to 27 s.", "r²SCAN+rVV10 single point with band energies, 4 runs (9 atoms, 4×4×4 k-mesh): from 8 s (bands at 162 k-points) to 15 s (bands at 320 k-points) on 16 vCPUs (Intel Xeon), summing to 41 s.", "BoltzTraP2, band interpolation and Boltzmann transport (9 atoms, 9 bands, 449 irreducible k-points): 24 s on 4 vCPUs (Intel Xeon).", "Together these used 14 vCPU-minutes."]}}